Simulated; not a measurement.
{"formula": "YbB6", "space_group": "Pm-3m", "property": "relaxed structure and ground state", "method": {"name": "vdW-DF2", "program": "VASP 6.6.1", "in_general": "The crystal is relaxed with density functional theory in VASP, a plane-wave PAW code, using vdW-DF2, a nonlocal van der Waals functional, with spin. DFT starts from a learned potential's guess (PET-MAD or PET-OMat) where that lies near the starting structure, and from the starting structure too where the guess goes far. A few collinear magnetic orders are tried wherever a moment survives, and the relaxation keeps the starting symmetry unless such an order lowers it. All this is at 0 K, for perfectly ordered crystals, without zero-point energy, spin–orbit coupling or a Hubbard U. VASP gives the energies, forces and stresses, and our own optimiser moves the atoms and the cell, with the stress corrected for the finite cutoff."}, "notes": ["Yb's 4f electrons are in the valence. Functionals often place such levels poorly, and we haven't tested vdW-DF2 on them."], "values": {"volume_Å3_per_atom": 10.2, "density_g_per_cm3": 5.53, "formation_energy_eV_per_atom": -0.434, "band_gap_eV": 0.0, "magnetic_order": "none"}, "structure": {"cell": {"a": 4.149}, "sites": [["Yb", "1a", 0, 0, 0], ["B", "6f", 0.2009, 0.5, 0.5]], "relaxed_in": "vdW-DF2", "starting_structure": "a calculated one from the Materials Project", "before_relaxation": {"space_group": "Pm-3m", "cell": {"a": 4.128}, "sites": [["Yb", "1a", 0, 0, 0], ["B", "6f", 0.2014, 0.5, 0.5]]}}, "notes_on_the_results": {"notes": ["Relaxed YbB₆: space group Pm-3m, 7 atoms in the primitive cell, 10.20 Å³ per atom, 5.53 g/cm³", "Neighbours: Yb has 24 B at 3.05 Å. B has 5 B (1 at 1.67 and 4 at 1.76 Å) and 4 Yb at 3.05 Å.", "Formation energy: −0.434 eV per atom, from fcc Yb (space group Fm-3m) and α-rhombohedral B (space group R-3m).", "Magnetism: no moments survive from a start with parallel spins.", "Band gap (vdW-DF2): none, or under 0.05 eV, as the valence and conduction bands touch or nearly do. The density of states at the Fermi level, averaged over about 0.1 eV, is 0.23 per eV per atom."]}, "run_times": {"this_calculation": ["VASP, vdW-DF2 single point, 3 runs (7 atoms): from 27 s (54 k-points, spin-polarised, light settings) to 36 s (686 k-points) on 16 vCPUs, summing to 92 s.", "The learned potential PET-OMat, finite-difference Hessian to precondition DFT's relaxation (7 atoms): 17 s on 4 vCPUs (Intel Xeon).", "VASP, vdW-DF2 relaxation (7 atoms, 256 k-points, 4 steps): 55 s on 16 vCPUs (Intel Xeon).", "VASP, vdW-DF2 single point with band energies (7 atoms, 686 k-points, bands at 303 k-points): 60 s on 16 vCPUs (Intel Xeon).", "Together these used 56 vCPU-minutes."]}}